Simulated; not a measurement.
{"formula": "Ba2Pd5Si4", "space_group": "Cmce", "property": "relaxed structure and formation energy", "method": {"name": "r²SCAN", "program": "dft", "known_error": "On alloys and other crystals with few anions or none in our tests, it missed measured formation enthalpies by 0.05 eV per atom and volumes by 1.5% on average. Its competing phases and elements may have used any of our builds. Put on one zero, their energies agreed within 0.13 meV per atom in nine of ten, but about one magnetic run in fifty ended in another state."}, "notes": ["A learned potential took the relaxation's first steps, and DFT finished it. No distortion of lower symmetry was looked for, except any that an order of spins or orbitals brings, so the crystal may be unstable against one.", "The hull is built from a list of measured and predicted phases of these elements, in the same method. Most of those were relaxed by a learned potential and then loosely by DFT, which in a few left the potential's cell as it was.", "In our tests the cohesive energies of 22 transition metals missed by 0.4 eV per atom on average, and a compound carries its elements' errors in proportion.", "The states at the Fermi level are averaged over about 0.1 eV.", "A label such as Pd1 counts that element's sites, in the structure's order.", "The formation energy is relative to bcc Ba, fcc Pd (ferromagnetic in r²SCAN, unlike the real metal; the moments lower that metal by about 10 meV per Pd atom) and diamond Si.", "Our list of phases has no other structure of this formula, so none was compared."], "structure": {"cell": {"a": 11.027, "b": 13.892, "c": 5.76}, "sites": [["Ba", "8f", 0, 0.1444, 0.4636], ["Pd", "4a", 0, 0, 0], ["Pd", "8e", 0.25, 0.0251, 0.25], ["Pd", "8e", 0.25, 0.2283, 0.25], ["Si", "16g", 0.1765, 0.1226, 0.9364]], "relaxed_in": "r²SCAN", "before_relaxation": {"source": "a guess, made by putting other elements into another crystal's structure, and relaxing or resizing it with learned potentials", "space_group": "Cmce", "cell": {"a": 10.916, "b": 13.918, "c": 5.814}, "sites": [["Ba", "8f", 0, 0.1431, 0.468], ["Pd", "4a", 0, 0, 0], ["Pd", "8e", 0.25, 0.0249, 0.25], ["Pd", "8e", 0.25, 0.2288, 0.25], ["Si", "16g", 0.1766, 0.1226, 0.9385]]}}, "values": {"formation_energy_eV_per_atom": -0.761, "energy_above_hull_meV_per_atom": 0, "cohesive_energy_eV_per_atom": 4.69, "band_gap_eV": 0.0, "states_at_fermi_level_per_eV_per_atom": 0.36, "unenhanced_sommerfeld_coefficient_mJ_per_K2_per_mol_of_atoms": 0.85, "density_g_per_cm3": 6.92, "volume_Å3_per_atom": 20.05, "magnetic_order": "none", "dimensions_of_bonding": 3, "is_polar": false, "nearest_neighbours_Å": {"Pd–Si": 2.4, "Ba–Pd": 3.24}, "neighbours": {"Ba": "10 Pd at 3.24 to 3.98 Å, 8 Si at 3.36 to 3.78 Å and 3 Ba (1 at 4.03 and 2 at 4.11 Å)", "Pd1": "4 Si at 2.61 Å, 4 Pd at 3.13 Å and 4 Ba (2 at 3.34 and 2 at 3.68 Å)", "Pd2": "4 Si (2 at 2.40 and 2 at 2.45 Å), 5 Pd (1 at 2.82, 2 at 2.96 and 2 at 3.13 Å) and 2 Ba at 3.44 Å", "Pd3": "4 Si at 2.47 Å, 3 Pd (1 at 2.82 and 2 at 2.94 Å) and 4 Ba (2 at 3.24 and 2 at 3.67 Å)", "Si": "5 Pd at 2.40 to 2.61 Å, 2 Si at 2.69 and 3.48 Å and 4 Ba at 3.36 to 3.78 Å"}, "lowest_mixture_of_other_formulas": [{"formula": "BaPd2Si2", "space_group": "C2/c", "share_of_atoms": 0.455, "formation_energy_eV_per_atom": -0.771, "structure_is_by_analogy": true}, {"formula": "BaPd5Si3", "space_group": "Cmcm", "share_of_atoms": 0.409, "formation_energy_eV_per_atom": -0.736, "structure_is_from": "Alexandria"}, {"formula": "BaPdSi", "space_group": "P2_13", "share_of_atoms": 0.136, "formation_energy_eV_per_atom": -0.803, "structure_is_from": "the Materials Project"}], "energy_above_that_mixture_meV_per_atom": 0}, "notes_on_the_results": {"notes": ["The relaxed crystal is itself among the listed phases, one built by analogy with a form of Ba₂Pd₅Ge₄.", "No lower state came from starting with parallel spins."]}, "run_times": {"relaxation_and_ground_state": ["The learned potential PET-MAD, first guess at the structure, which DFT may not use (22 atoms): 9 s on 4 vCPUs (AMD EPYC).", "r²SCAN single point, 2 runs (22 atoms): 17 s (80 k-points, light settings) and 20 s (24 k-points, spin-polarised) on 4 vCPUs (AMD EPYC).", "r²SCAN single point, 3 runs (22 atoms): from 15 s to 20 s (both of those: 80 k-points, spin-polarised, light settings) on 16 vCPUs, summing to 54 s.", "r²SCAN relaxation, 2 runs (22 atoms): 27 s (96 k-points, 6 steps) and 33 s (224 k-points, 4 steps) on 16 vCPUs (Intel Xeon).", "r²SCAN single point with band energies (22 atoms, 120 k-points, bands at 102 k-points): 42 s on 16 vCPUs (Intel Xeon).", "Together these used 45 vCPU-minutes."]}}